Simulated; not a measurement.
{"formula": "HgGeAsBr", "space_group": "P3m1", "property": "band gap", "method": {"name": "HSE06, without phonons or spin–orbit coupling, but for the values that name the coupling", "program": "dft", "known_error": "In our tests on 150 semiconductors to which it gave 1 to 4 eV, HSE06 missed the measured gap by 0.3 eV on average, and was up to about 1 eV too narrow in ionic ones."}, "notes": ["HSE06's band edges were sought on its k-mesh, at points where the ground state's bands lie at or near their edges, and where its own levels pointed to a narrower gap. So a place that symmetry doesn't fix is usually taken from those bands, and is only rough.", "The change that spin–orbit coupling makes to the gap is from HSE06 made self-consistent with it.", "Coordinates of k are in the reciprocal axes of the conventional cell."], "structure": {"cell": {"a": 3.808, "c": 8.531}, "sites": [["Hg", "1a", 0, 0, 0], ["Ge", "1a", 0, 0, 0.2944], ["As", "1b", "1/3", "2/3", 0.4234], ["Br", "1c", "2/3", "1/3", 0.7927]], "relaxed_in": "r²SCAN+rVV10", "starting_structure": "a calculated one from the Alexandria database"}, "values": {"band_gap_eV": 1.78, "gap_type": "indirect", "valence_top_at": "near k = (0.07, 0.07, 0.5)", "conduction_bottom_at": "near k = (0.39, 0, 0.13)", "least_direct_gap_eV": 2.05, "least_direct_gap_at": "near k = (0.01, 0.01, 0.5)", "band_gap_with_spin_orbit_eV": 1.74, "least_direct_gap_with_spin_orbit_eV": 1.94}, "ground_state": {"method": "r²SCAN+rVV10", "program": "dft", "energy_above_hull_meV_per_atom": 64, "band_gap_eV": 1.39, "band_gap_with_spin_orbit_eV": 1.35, "magnetic_order": "none"}, "run_times": {"this_property": ["HSE06 single point with band energies, 2 runs (4 atoms): 19 s (50 k-points, bands at 3 k-points) and 28 s (196 k-points, bands at 6 k-points) on 16 vCPUs (Intel Xeon).", "HSE06+SOC single point with band energies (4 atoms, 50 k-points, bands at 3 k-points): 1.8 min on 16 vCPUs (Intel Xeon).", "Together these used 41 vCPU-minutes."]}}